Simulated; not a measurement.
{"molecule": "Fe(CO)4(PF3)", "what": "How tetracarbonyl(trifluorophosphine)iron ionises, takes up an electron and breaks into ions, in the gas", "formula": "C4F3FeO4P", "ligands": {"CO": "carbonyl", "PF3": "trifluorophosphine"}, "about": "Each species is calculated as one molecule in vacuum, in its lowest form found. Molecules are chosen to fill series, and some have never been made.", "series": ["The ions of M(CO)4(PF3), in the gas", "The ions of Fe(CO)4L (L neutral), in the gas", "The ions of Fe(CO)ₙ(PF3), in the gas", "Ions by the loss of CO from M(CO)4(PF3), in the gas", "Ions by the loss of CO from Fe(CO)4L (L neutral), in the gas", "Ions by the loss of PF3 from M(CO)4(PF3), in the gas", "Ions by the loss of L from Fe(CO)4L (L neutral), in the gas", "Ions by the loss of PF3 from Fe(CO)ₙ(PF3), in the gas"], "method": {"program": "PySCF 2.15.1, with density fitting. Our own code converges most of its orbitals, by direct minimisation, moves the atoms, and does some of its sums in a faster order.", "structures": "Relaxed in ωB97X-D3(BJ) and def2-TZVP (def2-SVP on C and H past 12 atoms), with core potentials beyond Kr, and with diffuse s and p functions for an anion. Differences of its forces gave the harmonic vibrations. Hirshfeld's charges and spins rest on spherical, spin-restricted Hartree–Fock atoms in their ground configurations, with fractional fillings.", "search": "A neutral's shapes, conformers and spins were searched with the learned potential OrbMol-v2, and then with DFT. Each ion was relaxed in its likely spins, first in def2-SVP, from the neutral's structure, from forms that the potential proposed and, with up to 8 atoms, from stretched and bent ones. It's the lowest form that any start reached, even if its bonds changed. Other isomers weren't searched for, and may lie lower. A second search for Fe(CO)4(PF3)⁻ started with a neutral ligand pulled off. For Fe(CO)4(PF3)⁻, a low form with other bonds that the search had passed over was then tried in ωB97M-V. Whatever its spin, such a further form is given only if, with the shared terms, it's over 0.05 eV below the first in ωB97M-V, and below it in another functional too.", "energies": "Differences of single points on those structures, with all electrons and scalar relativity (X2C), in x2c-TZVPPall with diffuse s, p and d functions (on H, x2c-TZVPall with a diffuse s). Each electronic state is the lowest found in ωB97X-D3(BJ), and the other methods start from it. Open shells are unrestricted, and so is a singlet where that was found to lower it. The main method is ωB97M-V, whose VV10 term is added after convergence, and B2GP-PLYP is a double hybrid. Each species has the spin that is lowest in ωB97M-V, unless all three other functionals put another lower. PBE0, and r²SCAN more so, tend to spread a hole or an extra electron too widely, which makes such ions too stable. An anion counts only if it holds its electron, in ωB97M-V and at its own structure, since the energy of one that doesn't depends on the basis.", "shared_terms": "Every method's value includes the same spin–orbit shift, from two-component X2C with Boettger's screening, in a split-valence basis, with 30% exact and 70% non-collinear Slater exchange, whose spin part is scaled where a transition metal's spin would otherwise change. In tests that scaling itself lowered a state by up to 0.14 eV (2% of an ionisation energy), and which states had it isn't recorded. The shift can also miss much of a degenerate level's lowering, which matters most in small radicals of heavy metals. Adiabatic values and thresholds are for 0 K, with the same unscaled zero-point energies. Vertical ones have none. An affinity is positive where the anion lies below the neutral.", "neutrals_whose_search_was_refined_in_PBE0-D3(BJ)_in_dft": ["Fe(CO)4(PF3)", "Fe(CO)3(PF3)", "CO", "Fe(CO)4", "PF3"]}, "checks_against_measurements": ["On 24 measured vertical ionisation energies of transition metals' compounds (d⁰ and d¹⁰ halides and oxides, metallocenes and two carbonyls), ωB97M-V is off by a mean of 0.22 eV (2.3%), which passes the limit of 5% that was set beforehand, as do its trends. It had no case like this one, so this counts as unchecked.", "On 23 measured adiabatic ionisation energies of transition metals' compounds (small oxides, carbonyls, Cp compounds and three monofluorides), ωB97M-V is off by a mean of 0.22 eV (2.9%), which passes the limit of 5% that was set beforehand, as do its trends. It had no case like this one, so this counts as unchecked.", "On 36 measured adiabatic electron affinities of transition metals' compounds (mostly oxides and carbonyls, with only two halides), ωB97M-V is off by a mean of 0.20 eV (9.8%), which passes the limit of 12% that was set beforehand, as do its trends. It had no case like this one, so this counts as unchecked.", "On 14 measured vertical detachment energies (two thirds of them of metal halides' closed-shell anions), ωB97M-V is off by a mean of 0.13 eV (2.7%), but that is too few to judge. It gave no value for 1 more. Its mean signed error is -2.0%, and its largest is 0.22 eV. Its differences between related molecules are 17% off, and 5 of the 5 that are clearly not zero have the right sign. The other methods' mean errors are PBE0-D3(BJ) 11.1% on 14, r²SCAN-D4 15.0% on 14, B2GP-PLYP-D3(BJ) 5.4% on 14, CCSD(T) 1.2% on 14.", "On 16 measured thresholds of dissociative ionisation (of halomethanes, three hydrides and three carbonyls), ωB97M-V is off by a mean of 0.25 eV (2.1%), which passes the limit of 3% that was set beforehand, as do its trends. It had no case like this one, so this counts as unchecked.", "Vertical affinities and the other thresholds have no check of their own."], "check_of_the_search": "120 of these molecules, of up to 25 atoms, were drawn at random and calculated again from other starts, with twice the search. Of 63 main-group ones, 59 kept their ionisation energies and adiabatic affinity within 0.05 eV (about 0.5% of an ionisation energy), and in 1 a value changed by over 0.2 eV or only one search found the ion. Of 57 with a transition metal, 54 kept their ionisation energies and adiabatic affinity within 0.05 eV (about 0.5% of an ionisation energy), and in none a value changed by over 0.2 eV or only one search found the ion.", "check_in_a_second_code": "Psi4 1.11 repeated ωB97M-V's single points for 56 small molecules drawn at random, from its own first guess and with no search for the electronic state. Of 99 adiabatic ionisation energies and affinities, 88 agree within 0.02 eV (about 0.2% of an ionisation energy, or 1% of an affinity), and 9 differ by over 0.1 eV. In 8 of those Psi4's total energies are the higher, as they would be if it stopped in a higher state. The median difference is 0.3 meV. ", "doubts": ["Some of these results are doubtful; see the notes after them."], "ionisation": {"vertical_ionisation_energy": {"eV": {"ωB97M-V": 8.34, "PBE0-D3(BJ)": 8.52, "r²SCAN-D4": 8.73, "B2GP-PLYP-D3(BJ)": 10.0}, "agreement": "They agree on its sign, and span 1.66 eV (20% of ωB97M-V's).", "of_which_eV": {"spin–orbit": 0.0}}, "adiabatic_ionisation_energy": {"eV": {"ωB97M-V": 7.39, "PBE0-D3(BJ)": 7.68, "r²SCAN-D4": 8.09, "B2GP-PLYP-D3(BJ)": 9.5}, "agreement": "They agree on its sign, and span 2.11 eV (29% of ωB97M-V's).", "of_which_eV": {"zero-point": -0.03, "spin–orbit": 0.0}}, "the_ion's_relaxation_from_the_neutral's_structure_in_ωB97M-V_eV": -0.93, "the_orbital_that_is_emptied_in_ωB97M-V": {"percent_on": {"Fe 3d": 60, "C 2p": 17, "O 2p": 14}, "rms_radius_Å": 1.6, "without_that_electron_it_is_a": "doublet"}}, "attachment": {"adiabatic_electron_affinity": {"eV": {"ωB97M-V": 0.76, "PBE0-D3(BJ)": 0.96, "r²SCAN-D4": 1.15, "B2GP-PLYP-D3(BJ)": -0.46}, "agreement": "They disagree on its sign, and span 1.61 eV (212% of ωB97M-V's).", "of_which_eV": {"zero-point": 0.1, "spin–orbit": 0.0}}, "anion's_vertical_detachment_energy": {"eV": {"ωB97M-V": 2.0, "PBE0-D3(BJ)": 2.32, "r²SCAN-D4": 2.45, "B2GP-PLYP-D3(BJ)": 1.24}, "agreement": "They agree on its sign, and span 1.21 eV (61% of ωB97M-V's).", "of_which_eV": {"spin–orbit": 0.0}}, "the_extra_electron's_orbital_in_the_relaxed_anion_in_ωB97M-V": {"percent_on": {"C 2p": 33, "Fe 3d": 31, "O 2p": 19, "C 2s": 10, "beyond the free atoms' filled and partly filled shells": 4}, "rms_radius_Å": 1.8, "without_that_electron_it_is_a": "singlet"}, "notes": ["At the neutral's structure, Fe(CO)4(PF3)⁻ isn't bound in these calculations, so no vertical affinity is given."]}, "breaking": {"a_threshold_is": "The least energy that an electron has to bring, for two parts at rest in their lowest forms. An ion can appear later than that, since no barrier or rate of breaking is calculated, and attachment happens only at the molecule's resonances, which aren't calculated either. A negative threshold means that the step gives out energy. To break a bond into neutrals or an ion pair, an electron usually has to excite the molecule first, which can take several eV more than the energy given. Only the breaks that are listed were calculated, and another, such as one within a ligand or the loss of H2 or HX, may need less.", "breaks": [{"parts": [{"species": "Fe(CO)3(PF3)", "name": "tricarbonyl(trifluorophosphine)iron", "spins": {"Fe(CO)3(PF3)": "triplet", "Fe(CO)3(PF3)⁺": "doublet", "Fe(CO)3(PF3)⁻": "doublet"}, "in_ωB97M-V_eV": {"adiabatic ionisation energy": 7.12, "adiabatic electron affinity": 2.2}}, {"species": "CO", "name": "carbon monoxide", "spins": {"CO": "singlet", "CO⁺": "doublet"}, "in_ωB97M-V_eV": {"adiabatic ionisation energy": 14.21}, "notes": ["No form of CO⁻ was found that holds its electron and lies less than 1 eV above CO, in ωB97X-D3(BJ) and without zero-point energy."]}], "thresholds": [{"bond dissociation energy at 0 K": "Fe(CO)4(PF3) → Fe(CO)3(PF3) + CO", "eV": {"ωB97M-V": 1.38, "PBE0-D3(BJ)": 1.61, "r²SCAN-D4": 1.91, "B2GP-PLYP-D3(BJ)": 3.22}, "agreement": "They agree on its sign, and span 1.84 eV (133% of ωB97M-V's).", "of_which_eV": {"zero-point": -0.15, "spin–orbit": 0.0}}, {"dissociative ionisation": "e⁻ + Fe(CO)4(PF3) → Fe(CO)3(PF3)⁺ + CO + 2 e⁻", "eV": {"ωB97M-V": 8.5, "PBE0-D3(BJ)": 8.98, "r²SCAN-D4": 9.63, "B2GP-PLYP-D3(BJ)": 11.06}, "agreement": "They agree on its sign, and span 2.56 eV (30% of ωB97M-V's).", "of_which_eV": {"zero-point": -0.12, "spin–orbit": 0.0}, "dissociation_energy_of_Fe(CO)4(PF3)⁺_into_these_in_ωB97M-V_eV": 1.11}, {"dissociative ionisation": "e⁻ + Fe(CO)4(PF3) → Fe(CO)3(PF3) + CO⁺ + 2 e⁻", "eV": {"ωB97M-V": 15.6, "PBE0-D3(BJ)": 15.59, "r²SCAN-D4": 15.74, "B2GP-PLYP-D3(BJ)": 17.25}, "agreement": "They agree on its sign, and span 1.66 eV (11% of ωB97M-V's).", "of_which_eV": {"zero-point": -0.15, "spin–orbit": 0.0}, "dissociation_energy_of_Fe(CO)4(PF3)⁺_into_these_in_ωB97M-V_eV": 8.21}, {"dissociative attachment": "e⁻ + Fe(CO)4(PF3) → Fe(CO)3(PF3)⁻ + CO", "eV": {"ωB97M-V": -0.82, "PBE0-D3(BJ)": -0.76, "r²SCAN-D4": -0.81, "B2GP-PLYP-D3(BJ)": 0.9}, "agreement": "They disagree on its sign, and span 1.72 eV (210% of ωB97M-V's).", "of_which_eV": {"zero-point": -0.15, "spin–orbit": 0.0}, "dissociation_energy_of_Fe(CO)4(PF3)⁻_into_these_in_ωB97M-V_eV": -0.06}, {"ion pair": "e⁻ + Fe(CO)4(PF3) → Fe(CO)3(PF3)⁻ + CO⁺ + e⁻", "eV": {"ωB97M-V": 13.39, "PBE0-D3(BJ)": 13.21, "r²SCAN-D4": 13.02, "B2GP-PLYP-D3(BJ)": 14.92}, "agreement": "They agree on its sign, and span 1.90 eV (14% of ωB97M-V's).", "of_which_eV": {"zero-point": -0.15, "spin–orbit": 0.0}}]}, {"parts": [{"species": "Fe(CO)4", "name": "tetracarbonyliron", "spins": {"Fe(CO)4": "triplet", "Fe(CO)4⁺": "doublet", "Fe(CO)4⁻": "doublet"}, "in_ωB97M-V_eV": {"adiabatic ionisation energy": 6.96, "adiabatic electron affinity": 1.92}}, {"species": "PF3", "name": "phosphorus trifluoride", "spins": {"PF3": "singlet", "PF3⁺": "doublet", "PF3⁻": "doublet"}, "in_ωB97M-V_eV": {"adiabatic ionisation energy": 11.4, "adiabatic electron affinity": -0.36}}], "thresholds": [{"bond dissociation energy at 0 K": "Fe(CO)4(PF3) → Fe(CO)4 + PF3", "eV": {"ωB97M-V": 1.41, "PBE0-D3(BJ)": 1.55, "r²SCAN-D4": 1.77, "B2GP-PLYP-D3(BJ)": 3.42}, "agreement": "They agree on its sign, and span 2.01 eV (143% of ωB97M-V's).", "of_which_eV": {"zero-point": -0.14, "spin–orbit": 0.0}}, {"dissociative ionisation": "e⁻ + Fe(CO)4(PF3) → Fe(CO)4⁺ + PF3 + 2 e⁻", "eV": {"ωB97M-V": 8.36, "PBE0-D3(BJ)": 8.84, "r²SCAN-D4": 9.52, "B2GP-PLYP-D3(BJ)": 10.98}, "agreement": "They agree on its sign, and span 2.62 eV (31% of ωB97M-V's).", "of_which_eV": {"zero-point": -0.1, "spin–orbit": 0.0}, "dissociation_energy_of_Fe(CO)4(PF3)⁺_into_these_in_ωB97M-V_eV": 0.97}, {"dissociative ionisation": "e⁻ + Fe(CO)4(PF3) → Fe(CO)4 + PF3⁺ + 2 e⁻", "eV": {"ωB97M-V": 12.81, "PBE0-D3(BJ)": 12.73, "r²SCAN-D4": 12.8, "B2GP-PLYP-D3(BJ)": 14.67}, "agreement": "They agree on its sign, and span 1.94 eV (15% of ωB97M-V's).", "of_which_eV": {"zero-point": -0.11, "spin–orbit": 0.0}, "dissociation_energy_of_Fe(CO)4(PF3)⁺_into_these_in_ωB97M-V_eV": 5.42}, {"dissociative attachment": "e⁻ + Fe(CO)4(PF3) → Fe(CO)4⁻ + PF3", "eV": {"ωB97M-V": -0.52, "PBE0-D3(BJ)": -0.64, "r²SCAN-D4": -0.81, "B2GP-PLYP-D3(BJ)": 1.34}, "agreement": "They disagree on its sign, and span 2.15 eV (413% of ωB97M-V's).", "of_which_eV": {"zero-point": -0.12, "spin–orbit": 0.0}, "dissociation_energy_of_Fe(CO)4(PF3)⁻_into_these_in_ωB97M-V_eV": 0.24}, {"dissociative attachment": "e⁻ + Fe(CO)4(PF3) → Fe(CO)4 + PF3⁻", "eV": {"ωB97M-V": 1.77, "PBE0-D3(BJ)": 1.75, "r²SCAN-D4": 1.94, "B2GP-PLYP-D3(BJ)": 3.76}, "agreement": "They agree on its sign, and span 2.01 eV (114% of ωB97M-V's).", "of_which_eV": {"zero-point": -0.22, "spin–orbit": 0.0}, "dissociation_energy_of_Fe(CO)4(PF3)⁻_into_these_in_ωB97M-V_eV": 2.53}, {"ion pair": "e⁻ + Fe(CO)4(PF3) → Fe(CO)4⁺ + PF3⁻ + e⁻", "eV": {"ωB97M-V": 8.73, "PBE0-D3(BJ)": 9.04, "r²SCAN-D4": 9.69, "B2GP-PLYP-D3(BJ)": 11.32}, "agreement": "They agree on its sign, and span 2.59 eV (30% of ωB97M-V's).", "of_which_eV": {"zero-point": -0.19, "spin–orbit": 0.0}}]}], "notes": ["In ωB97M-V the lowest dissociative ionisation here is e⁻ + Fe(CO)4(PF3) → Fe(CO)4⁺ + PF3 + 2 e⁻, at 8.36 eV. It's the lowest in the other methods too.", "In ωB97M-V the lowest dissociative attachment here is e⁻ + Fe(CO)4(PF3) → Fe(CO)3(PF3)⁻ + CO, at -0.82 eV. It's the lowest in the other methods too.", "In ωB97M-V the form found of Fe(CO)4(PF3)⁻ lies 0.06 eV above Fe(CO)3(PF3)⁻ and CO, so it's at best metastable, and a loose complex of those would be lower."]}, "structures": [{"species": "Fe(CO)4(PF3)", "spin": "singlet", "in_ωB97X-D3(BJ)": {"parts": [{"part": "Fe", "count": 1, "Hirshfeld_charge_e": -0.13}, {"part": "CO", "count": 2, "distances_Å": {"Fe–C": 1.806}, "Hirshfeld_charge_e": 0.0}, {"part": "CO", "count": 2, "distances_Å": {"Fe–C": 1.811}, "Hirshfeld_charge_e": 0.05}, {"part": "PF3", "count": 1, "distances_Å": {"Fe–P": 2.077}, "Hirshfeld_charge_e": 0.04}], "angles_degrees": {"C–Fe–C": [89, 90, 123, 179], "C–Fe–P": [90, 117, 120]}, "zero_point_energy_eV": 1.248, "atoms_Å": "Fe 0.000 0.000 0.000; C 0.675 -1.176 -1.193; O 1.103 -1.919 -1.947; C 0.712 0.237 1.639; O 1.163 0.386 2.677; C 1.097 1.278 -0.665; O 1.791 2.078 -1.082; C -1.076 -1.303 0.650; O -1.751 -2.123 1.060; F -2.966 1.007 0.365; P -1.660 1.149 -0.489; F -1.544 2.710 -0.471; F -2.336 1.023 -1.898"}}, {"species": "Fe(CO)4(PF3)⁺", "spin": "doublet", "⟨S²⟩_in_ωB97M-V": 0.76, "spins_relaxed": ["doublet", "quartet"], "starts_relaxed": {"by the learned potential": 22, "by DFT": 4}, "in_ωB97X-D3(BJ)": {"parts": [{"part": "Fe", "count": 1, "Hirshfeld_charge_e": 0.02, "Hirshfeld_spin": 0.85}, {"part": "CO", "count": 4, "distances_Å": {"Fe–C": 1.889}, "Hirshfeld_charge_e": 0.19, "Hirshfeld_spin": 0.03}, {"part": "PF3", "count": 1, "distances_Å": {"Fe–P": 2.215}, "Hirshfeld_charge_e": 0.24, "Hirshfeld_spin": 0.02}], "angles_degrees": {"C–Fe–C": [89, 90, 169], "C–Fe–P": [95, 96]}, "zero_point_energy_eV": 1.221, "atoms_Å": "Fe 0.000 0.000 0.000; C 0.207 -0.944 -1.624; O 0.310 -1.492 -2.601; C 0.092 0.747 1.730; O 0.132 1.204 2.758; C 1.278 1.258 -0.591; O 2.022 2.021 -0.952; C -0.988 -1.449 0.699; O -1.598 -2.301 1.110; F -3.030 1.055 0.257; P -1.770 1.173 -0.630; F -1.610 2.708 -0.702; F -2.371 0.880 -2.023"}}, {"species": "Fe(CO)4(PF3)⁻", "spin": "doublet", "⟨S²⟩_in_ωB97M-V": 0.78, "starts_relaxed": {"by the learned potential": 18, "by DFT": 4}, "in_ωB97X-D3(BJ)": {"parts": [{"part": "Fe", "count": 1, "Hirshfeld_charge_e": -0.19, "Hirshfeld_spin": 0.47}, {"part": "CO", "count": 2, "distances_Å": {"Fe–C": 1.773}, "Hirshfeld_charge_e": -0.15, "Hirshfeld_spin": 0.0}, {"part": "CO", "count": 1, "distances_Å": {"Fe–C": 1.791}, "Hirshfeld_charge_e": -0.13, "Hirshfeld_spin": 0.0}, {"part": "CO", "count": 1, "distances_Å": {"Fe–C": 2.064}, "Hirshfeld_charge_e": -0.24, "Hirshfeld_spin": 0.51}, {"part": "PF3", "count": 1, "distances_Å": {"Fe–P": 2.074}, "Hirshfeld_charge_e": -0.13, "Hirshfeld_spin": 0.02}], "angles_degrees": {"C–Fe–C": [85, 94, 119, 179], "C–Fe–P": [87, 94, 120]}, "zero_point_energy_eV": 1.15, "atoms_Å": "Fe 0.000 0.000 0.000; C 0.664 -1.259 -1.057; O 1.135 -2.064 -1.744; C 0.464 0.012 1.711; O 0.805 0.029 2.817; C 1.210 1.230 -0.479; O 2.005 2.010 -0.784; C -1.362 -1.445 0.563; O -1.270 -2.502 1.061; F -2.805 1.534 0.365; P -1.627 1.121 -0.629; F -1.442 2.575 -1.254; F -2.629 0.602 -1.758"}}], "notes_on_the_results": {"doubts": ["ωB97M-V lies 0.48 eV outside the other functionals' range for e⁻ + Fe(CO)4(PF3) → Fe(CO)3(PF3)⁺ + CO + 2 e⁻ (and over 0.3 eV for 2 more thresholds), so the main value is unsure. In smaller compounds of transition metals where it did so, CCSD(T) usually lay towards the others.", "The double hybrid lies 1.86 eV outside the other functionals' range for e⁻ + Fe(CO)4(PF3) → Fe(CO)4 + PF3⁺ + 2 e⁻ (and over 0.6 eV for the anion's vertical detachment energy, the adiabatic electron affinity, the vertical ionisation energy, the adiabatic ionisation energy and 10 more thresholds). Either side may be wrong, as where one determinant describes a species badly.", "The methods disagree on the form of Fe(CO)4(PF3)⁻: another is lower in ωB97M-V, by up to 0.15 eV.", "In the reference determinant of B2GP-PLYP-D3(BJ), Fe(CO)4(PF3)⁻ is a mixture of spins (⟨S²⟩ is 1.59, against 0.75 for a pure doublet), which makes B2GP-PLYP-D3(BJ) less sure.", "The methods disagree on the spin of Fe(CO)3(PF3): the singlet is lower in B2GP-PLYP-D3(BJ), by up to 0.17 eV. The relaxed Fe(CO)3(PF3) is taken as the triplet in every method.", "In the reference determinant of B2GP-PLYP-D3(BJ), Fe(CO)3(PF3) is a mixture of spins (⟨S²⟩ is 2.34, against 2.00 for a pure triplet), which makes B2GP-PLYP-D3(BJ) less sure.", "The methods disagree on the spin of Fe(CO)3(PF3)⁺: the quartet is lower in ωB97M-V, by up to 0.05 eV. The relaxed Fe(CO)3(PF3)⁺ is taken as the doublet in every method.", "In the reference determinant of B2GP-PLYP-D3(BJ), Fe(CO)3(PF3)⁻ is a mixture of spins (⟨S²⟩ is 1.55, against 0.75 for a pure doublet), which makes B2GP-PLYP-D3(BJ) less sure.", "The methods disagree on the spin of Fe(CO)4: the singlet is lower in B2GP-PLYP-D3(BJ), by up to 1.11 eV. The relaxed Fe(CO)4 is taken as the triplet in every method.", "In the reference determinant of B2GP-PLYP-D3(BJ), Fe(CO)4 is a mixture of spins (⟨S²⟩ is 2.44, against 2.00 for a pure triplet), which makes B2GP-PLYP-D3(BJ) less sure.", "The methods disagree on the spin of Fe(CO)4⁺: the quartet is lower in ωB97M-V, by up to 0.05 eV. The relaxed Fe(CO)4⁺ is taken as the doublet in every method.", "In the reference determinant of B2GP-PLYP-D3(BJ), Fe(CO)4⁻ is a mixture of spins (⟨S²⟩ is 1.73, against 0.75 for a pure doublet), which makes B2GP-PLYP-D3(BJ) less sure."]}, "run_times": ["ωB97X-D3(BJ) relaxations of a neutral species, with its vibrations, and its single points in four functionals and with spin–orbit coupling, and its ions at that structure, its Hartree–Fock orbitals and its dipole in small fields, in PySCF (13 atoms): 993 s on 16 vCPUs (AMD EPYC).", "search over the ions' shapes, conformers and spins, with the learned potential OrbMol-v2, 4 runs (4 to 13 atoms): 19 to 60 s each on 4 vCPUs (AMD EPYC).", "ωB97X-D3(BJ) relaxations of a cation, with its vibrations, and its single points in four functionals and with spin–orbit coupling, in PySCF (13 atoms): 1,823 s on 16 vCPUs (AMD EPYC).", "ωB97X-D3(BJ) relaxations of an anion, with its vibrations, and its single points in four functionals and with spin–orbit coupling, in PySCF (13 atoms): 3,645 s on 16 vCPUs (AMD EPYC).", "ωB97X-D3(BJ) relaxations of an anion, in PySCF (13 atoms): 798 s on 32 vCPUs (AMD EPYC).", "ωB97X-D3(BJ) relaxations of an anion, with its vibrations, and its single points in four functionals and with spin–orbit coupling, in PySCF, 3 runs (9 to 13 atoms): 1,962 to 3,935 s each on 8 vCPUs (AMD EPYC).", "ωB97X-D3(BJ) relaxations of a neutral species, with its vibrations, and its single points in four functionals and with spin–orbit coupling, and its ions at that structure, its Hartree–Fock orbitals and its dipole in small fields, in PySCF, 2 runs (9 to 11 atoms): 2,067 to 3,921 s each on 8 vCPUs (AMD EPYC).", "ωB97X-D3(BJ) relaxations of a cation, with its vibrations, and its single points in four functionals and with spin–orbit coupling, in PySCF, 2 runs (9 to 11 atoms): 1,771 to 3,365 s each on 8 vCPUs (AMD EPYC).", "ωB97X-D3(BJ) relaxations of a neutral species, with its vibrations, and its single points in four functionals and with spin–orbit coupling, and its ions at that structure, its Hartree–Fock orbitals and its dipole in small fields, in PySCF, 2 runs (2 to 4 atoms): 21 to 63 s each on 4 vCPUs (AMD EPYC).", "ωB97X-D3(BJ) relaxations of a cation, with its vibrations, and its single points in four functionals and with spin–orbit coupling, in PySCF, 2 runs (2 to 4 atoms): 26 to 135 s each on 4 vCPUs (AMD EPYC).", "ωB97X-D3(BJ) relaxations of an anion, in PySCF (2 atoms): 14 s on 4 vCPUs (AMD EPYC).", "ωB97X-D3(BJ) relaxations of an anion, with its vibrations, and its single points in four functionals and with spin–orbit coupling, in PySCF (4 atoms): 226 s on 4 vCPUs (AMD EPYC)."]}